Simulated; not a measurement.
{"formula": "CuNb3O8", "space_group": "P2_1/c", "property": "point defect", "of": {"defect": "Cu vacancy"}, "method": {"name": "r²SCAN supercell at one k-point, searched from several starting structures in PBEsol, corrected for its size, and set against HSE06's band edges", "program": "VASP 6.6.1, with our DFT code for the band edges and the permittivity, and pydefect 0.10.1 for the correction"}, "notes": ["Charges from +1 to −1 were calculated, in a supercell of 96 atoms whose images lie 9.1 Å apart. There, at one mean-value k-point, away from Γ, VASP relaxed eight defect structures with PBEsol, and then, with r²SCAN, the best at each charge that the defect held. A relaxation stops, often at its first step in the second functional, once it is predicted to gain under 4 meV more in the first or 8 meV in the second, and that gain is counted. One that runs out of steps may have up to 50 meV left. The size correction (after Kumagai and Oba) uses a static permittivity of 28 to 54 by axis.", "The remaining notes are on the crystal's structure and ground state.", "r²SCAN binds monovalent Cu in oxides too weakly against divalent Cu and the metal, by about 0.1 eV for each Cu atom in our test against measurement. So it makes Cu₂O unstable against CuO and Cu, though the real one is stable.", "r²SCAN puts Cu's and Ag's filled d levels too high, so such a compound's gap is typically 0.8 to 1.5 eV too narrow, and can close."], "caution": "Some of these results are doubtful; see the notes after them.", "structure": {"cell": {"a": 7.523, "b": 5.047, "c": 15.314, "beta": 107.35}, "sites": [["Cu", "4e", 0.2409, 0.244, 0.0801], ["Nb", "4e", 0.0164, 0.7448, 0.1645], ["Nb", "4e", 0.2478, 0.7494, 0.4242], ["Nb", "4e", 0.4911, 0.2378, 0.3324], ["O", "4e", 0.0032, 0.0692, 0.0987], ["O", "4e", 0.0849, 0.581, 0.7844], ["O", "4e", 0.1475, 0.0734, 0.4527], ["O", "4e", 0.2349, 0.6025, 0.1549], ["O", "4e", 0.2782, 0.0781, 0.8452], ["O", "4e", 0.3507, 0.6028, 0.5387], ["O", "4e", 0.416, 0.0724, 0.2182], ["O", "4e", 0.4585, 0.5737, 0.8995]], "relaxed_in": "r²SCAN", "starting_structure": "a calculated one from the Materials Project"}, "values": {"host_band_gap_eV": 1.77, "stable_charges": [-1], "further_charges_may_be_stable": true, "transition_levels": [], "formation_energy_with_fermi_level_at_valence_band_top_eV": {"-1": 0.81}, "formation_energy_with_fermi_level_in_mid_gap_eV": -0.08, "growth_for_these_energies": {"favours_the_defect": "most", "chemical_potentials_from_elements_at_0_K_eV": {"Cu": 0.0}, "in_equilibrium_with": ["the phases into which the crystal would decompose, in its place", "elemental Cu"]}}, "ground_state": {"method": "r²SCAN", "program": "our DFT code", "energy_above_hull_meV_per_atom": 18, "magnetic_order": "none"}, "notes_on_the_results": {"notes": ["Aligned by the mean electrostatic potential, HSE06's valence-band top lies 0.70 eV below r²SCAN's, and its conduction-band bottom 0.24 eV above r²SCAN's, whose gap is 0.84 eV with the supercell's settings. Unless it is said below, a deep level stays put while those edges move, so its depth changes by that edge's shift.", "It isn't known whether the defect can turn positive.", "At a charge of −1, its 6 nearest O (at first 2.08 to 2.37 Å away) move about 0.1 Å outwards. At a charge of 0 the defect has the localised hole. 44% of its orbital is on one Cu, with 28% in all on two more Cu, up to 5.0 Å away. The first Cu's 6 bonds to O, of 2.05 to 2.33 Å, change by between −0.05 and +0.03 Å.", "These energies put the crystal 18 meV per atom above its competing phases of other formulas, which is within the functional's error, so it is taken as level with them, which narrows the chemical potentials' range or fixes them.", "The following capture's numbers are only for information, and aren't settled, since the energy of one of its two charges isn't. At a charge of 0 the defect can capture an electron from the conduction-band bottom, which frees 1.59 eV. The atoms then move, by 1.0 amu^½ Å in mass-weighted distance, and give 0.17 eV to phonons, so the emission peaks at 1.41 eV. Of that relaxation, 0.08 eV is the correction for the cell's size, mostly for the ions' polarisation beyond it. The motion and its forces are only those within the cell. By the forces that set off that motion, the phonons' mean energy is 68 meV, and so the Huang–Rhys factor is 2.5. That makes the band 0.26 eV wide at half its height in the cold, and 0.27 eV at 300 K. The two states' parabolas cross 2.9 eV up, which is the classical barrier to capture without light. Any error in HSE06's gap passes into these energies.", "A hole traps itself beside it by 0.19 eV, and in the perfect crystal by perhaps 0.16 eV, so the defect hardly binds it, and the energy and levels at a charge of 0 aren't counted.", "These numbers aren't settled, and are only for information. With the Fermi level at the valence-band top, the formation energy came out at 4.87 eV at a charge of +1 and 0.62 eV at 0. A localised carrier's energy is from an orbital of the distorted cell without it, and moves with its band edge from r²SCAN to HSE06. Counted from the valence-band top, the runs put the level (0/−1) at 0.19 eV.", "O₂ is taken as no richer than at 1000 K and 1 bar, and all else is at 0 K. With the Fermi level less than 0.96 eV below the conduction-band bottom its energy is below zero, so it would form until it had pushed the Fermi level back."], "on_the_method": {"known_error": "This sort of defect wasn't checked systematically, but donors' levels deeper than 0.1 eV were 0.4 eV from measured ones on average, and anion vacancies' 0.6 eV; formation energies were 0.5 eV off for Schottky and Frenkel pairs, nearly all in halides, and a like calculation of neutral oxygen vacancies was 0.8 eV off."}}, "run_times": {"this_property": ["Our DFT code, r²SCAN single point (48 atoms, 18 k-points): 26 s on 4 vCPUs (AMD EPYC).", "Our DFT code, HSE06 single point with band energies (48 atoms, 32 k-points, bands at 2 k-points): 9.2 min on 32 vCPUs (AMD EPYC).", "Our DFT code, r²SCAN single point with band energies (48 atoms, 36 k-points, bands at 4 k-points): 18 s on 16 vCPUs (AMD EPYC).", "Our DFT code, r²SCAN DFPT Γ-point phonons, permittivity and Born charges with their ground state (48 atoms, 48 k-points, further k-points of its own for the field's response): 11 min on 16 vCPUs (AMD EPYC).", "pydefect, finite-size charge corrections, 15 runs: 2 to 3 s each on 4 vCPUs, summing to 39 s.", "Its runs, timed or not, include those on the perfect crystal, and any on an element, but not those behind its hull of competing phases."]}}